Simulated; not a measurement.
{"formula": "HfO2", "space_group": "P2_1/c", "property": "Seebeck coefficient against doping and temperature", "of": {"carriers": "electrons"}, "method": {"name": "Boltzmann equation at a constant relaxation time, on r²SCAN's bands with spin–orbit coupling", "program": "The DFT code and BoltzTraP2 26.3.1", "known_error": "In our only tests with gaps over 1 eV in r²SCAN, on three oxides and TiCoSb, whose gaps reach 2.2 eV, it fell short of all 14 measured coefficients, typically by a third."}, "notes": ["BoltzTraP2 interpolated the bands from 230 k-points that symmetry leaves distinct, and misses further points near the edges by about 1 meV.", "Each mass is that of one parabolic band with as many electrons and the same conductivity or Seebeck coefficient.", "The values without an axis are for grains of all orientations side by side. In so low a symmetry the axes are the conductivity's principal ones, which are found anew at each doping and temperature.", "While one sign of carrier conducts, the coefficient depends on how the relaxation time changes with energy, and not on its length. The second set of values has scattering in proportion to the density of states, which in doped crystals missed measurements by more, nearly always falling short, and sometimes had the wrong sign.", "Doping only moves the Fermi level in the static crystal's bands, which is crude at 10²¹ per cm³. Phonon drag and polarons are left out, and whether the crystal can be so doped or so heated isn't calculated.", "The remaining notes are on the crystal's structure and ground state.", "The gap in r²SCAN is typically 20 to 30% too narrow, by our tests."], "caution": "Some of these results are doubtful; see the notes after them.", "structure": {"cell": {"a": 5.114, "b": 5.181, "c": 5.296, "beta": 99.49}, "sites": [["Hf", "4e", 0.2238, 0.0419, 0.2919], ["O", "4e", 0.0521, 0.7424, 0.5214], ["O", "4e", 0.4302, 0.1665, 0.6558]], "relaxed_in": "r²SCAN", "starting_structure": "a measured one from the Crystallography Open Database"}, "values": {"net_doping_per_cm3": [1e+18, 1e+19, 1e+20, 1e+21], "seebeck_coefficient_microvolt_per_K": {"300 K": [-577, -380, -194, -67], "600 K": [-679, -481, -287, -122], "900 K": [-739, -540, -344, -164]}, "seebeck_coefficient_with_scattering_by_density_of_states_microvolt_per_K": {"300 K": [-516, -320, -139, -31], "600 K": [-612, -414, -222, -70], "900 K": [-670, -472, -277, -105]}, "seebeck_coefficient_by_axis_microvolt_per_K": {"best conducting": {"300 K": [-582, -385, -199, -68], "600 K": [-683, -485, -291, -124], "900 K": [-740, -542, -346, -164]}, "second": {"300 K": [-567, -370, -184, -59], "600 K": [-665, -467, -274, -113], "900 K": [-724, -526, -330, -153]}, "third": {"300 K": [-591, -394, -210, -82], "600 K": [-705, -507, -313, -140], "900 K": [-767, -569, -373, -189]}}, "conductivity_over_relaxation_time_1e18_per_ohm_m_s": {"300 K": [0.018, 0.18, 1.7, 15], "600 K": [0.016, 0.16, 1.5, 14], "900 K": [0.014, 0.14, 1.4, 13]}, "conductivity_over_relaxation_time_by_axis_1e18_per_ohm_m_s": {"best conducting": {"300 K": [0.027, 0.27, 2.6, 24], "600 K": [0.025, 0.25, 2.4, 22], "900 K": [0.022, 0.22, 2.2, 21]}, "second": {"300 K": [0.021, 0.21, 2.0, 14], "600 K": [0.017, 0.17, 1.6, 13], "900 K": [0.014, 0.14, 1.4, 12]}, "third": {"300 K": [0.0052, 0.052, 0.53, 5.9], "600 K": [0.0055, 0.055, 0.56, 5.8], "900 K": [0.0057, 0.057, 0.57, 5.7]}}, "fermi_level_above_the_conduction_band_bottom_eV": {"300 K": [-0.11, -0.05, 0.02, 0.16], "600 K": [-0.28, -0.16, -0.03, 0.14], "900 K": [-0.47, -0.29, -0.11, 0.11]}, "conductivity_mass_in_electron_masses": {"300 K": [1.6, 1.6, 1.7, 1.9], "600 K": [1.8, 1.8, 1.8, 2.0], "900 K": [2.0, 2.0, 2.0, 2.2]}, "seebeck_mass_in_electron_masses": {"300 K": [1.9, 1.9, 2.0, 2.3], "600 K": [2.1, 2.1, 2.1, 2.3], "900 K": [2.2, 2.2, 2.2, 2.3]}, "highest_power_factor_over_relaxation_time_1e10_W_per_m_K2_s": {"300 K": 7.2, "600 K": 21, "900 K": 35}, "doping_at_that_power_factor_per_cm3": {"300 K": 3e+20, "600 K": 8e+20, "900 K": 1e+21}, "seebeck_coefficient_at_that_power_factor_microvolt_per_K": {"300 K": -119, "600 K": -134, "900 K": -164}, "gap_of_these_bands_eV": 4.59}, "ground_state": {"method": "r²SCAN", "program": "dft", "energy_above_hull_meV_per_atom": 0, "magnetic_order": "none"}, "notes_on_the_results": {"notes": ["The bands have a gap of 4.59 eV, against a gap of 4.59 eV without spin–orbit coupling.", "Within 0.3 eV of their bottom, the conduction bands have minima at the zone-boundary point k = (0.5, 0, 0) (one valley). Here k is in the reciprocal axes of the conventional cell. Valleys with a barrier of under 15 meV between them count as one.", "The highest power factor is sought among the dopings of 10¹⁷ to 10²¹ per cm³ that give the coefficient the carriers' own sign, and leave the Fermi level within 0.5 eV of the gap. At 900 K it is still rising at one of those limits."]}, "run_times": {"this_property": ["r²SCAN+SOC single point with band energies, 2 runs (12 atoms, 72 k-points): 42 s (bands at 87 k-points) and 79 s (bands at 179 k-points) on 16 vCPUs (AMD EPYC).", "BoltzTraP2, band interpolation and Boltzmann transport (12 atoms, 11 bands, 230 irreducible k-points): 5 s on 4 vCPUs (AMD EPYC).", "BoltzTraP2, band interpolation and search for valleys (12 atoms, 11 bands, 230 irreducible k-points): 2 s on 4 vCPUs (AMD EPYC).", "Together these used 33 vCPU-minutes."]}}